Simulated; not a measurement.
{"formula": "Co2P2O7", "space_group": "P-1", "property": "thermal expansion", "method": {"name": "harmonic phonons by finite displacements in r²SCAN+U", "program": "Our DFT code for the forces and phonopy 4.13 for the interpolation, with our own scripts for the force constants and sums", "known_error": "In our tests of r²SCAN, 11 of 136 crystals with a measured structure had an imaginary mode, and in 7 crystals whose lowest mode was at 20i to 73i cm⁻¹, VASP's lay within 9 cm⁻¹ of it."}, "notes": ["Wavevectors q are in the reciprocal axes of the conventional cell.", "The remaining notes are on the crystal's structure and ground state.", "The crystal's structure is within 0.1 Å of space group C2/m.", "In our tests on oxides, the gap in r²SCAN with a U missed measured ones by 0.5 eV on average, and was about as often too wide as too narrow.", "r²SCAN+U can choose the wrong magnetic order, or give one to a crystal that really has none.", "With a U, an order of the d orbitals can distort a crystal far more than it really does."], "caution": "Some of these results are doubtful; see the notes after them.", "values": {"mean_linear_expansion_at_300_K_1e-6_per_K": null}, "structure": {"cell": {"a": 4.496, "b": 5.278, "c": 5.306, "alpha": 103.89, "beta": 97.86, "gamma": 98.05}, "sites": [["Co", "2i", 0.4953, 0.3082, 0.6871], ["P", "2i", 0.0926, 0.7794, 0.7838], ["O", "1a", 0, 0, 0], ["O", "2i", 0.2126, 0.379, 0.376], ["O", "2i", 0.2757, 0.6174, 0.9259], ["O", "2i", 0.2803, 0.9233, 0.6241]], "relaxed_in": "r²SCAN+U (U = 2.3 eV on Co)", "starting_structure": "a calculated one from the Materials Project"}, "ground_state": {"method": "r²SCAN+U", "program": "our DFT code", "energy_above_hull_meV_per_atom": 8, "magnetic_order": "antiferromagnetic"}, "notes_on_the_results": {"notes": ["No expansion was calculated, since the quasi-harmonic approximation needs every phonon to be real.", "There are imaginary modes at 1 of the 8 wavevectors that were calculated. The lowest calculated mode is 18i cm⁻¹ at q = (1/2, 1/2, 1/2). It has 80% of its kinetic energy on O and 12% on Co. O moves furthest. So the crystal would probably distort at 0 K, unless zero-point motion prevents it. Heat can make such a structure stable, which harmonic phonons can't show.", "Its d or f orbitals are ordered, and how its modes split depends on which of their states the search found.", "The remaining notes are on the crystal's structure and ground state.", "The crystal's relaxation began in space group C2/m with 11 atoms in the primitive cell, and didn't keep that symmetry.", "The crystal lies 8 meV per atom above another structure of this formula, a measured one (COD 2006658) in space group P2_1/c."]}, "run_times": {"this_property": ["Our DFT code, r²SCAN+U single point, 163 runs (spin-polarised): from 16 s (22 atoms, 64 k-points) to 85 s (44 atoms, 32 k-points) on 16 vCPUs, summing to 1.8 h.", "Our DFT code, PBEsol+U single point, 4 runs (22 atoms, spin-polarised): from 11 s (24 k-points, light settings) to 20 s (40 k-points) on 4 vCPUs (AMD EPYC), summing to 63 s.", "Our DFT code, PBEsol+U search for the lowest filling of the orbitals, 2 runs (22 atoms, 12 k-points, spin-polarised, light settings): 10 to 48 s each on 4 vCPUs (AMD EPYC).", "Our DFT code, PBEsol+U relaxation, 2 runs (22 atoms, spin-polarised): 23 s (40 k-points, 7 steps) and 34 s (168 k-points, 2 steps) on 16 vCPUs.", "Our DFT code, PBEsol+U single point with band energies, 3 runs (22 atoms, 168 k-points, spin-polarised): from 20 s (bands at 15 k-points) to 37 s (bands at 171 k-points) on 16 vCPUs (AMD EPYC), summing to 83 s.", "Our DFT code, PBEsol+U DFPT permittivity and Born charges with their ground state (22 atoms, 40 k-points, 96-point k-mesh for the field's response in a reduced basis, spin-polarised): 3.8 min on 16 vCPUs (AMD EPYC).", "phonopy, phonon spectrum and thermal properties from given force constants (11 atoms): 6 s on 4 vCPUs (AMD EPYC).", "phonopy, phonon density of states from given force constants (11 atoms): 3 s on 4 vCPUs (AMD EPYC).", "Together these used 30 vCPU-hours."]}}